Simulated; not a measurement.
{"formula": "Mn2FeF6", "space_group": "P4_2/mnm", "property": "relaxed structure and formation energy", "method": {"name": "r²SCAN+U (U = 1.7 eV on Mn and 2.5 eV on Fe)", "program": "dft", "known_error": "On oxides and halides with a U in our tests, it missed measured formation enthalpies by 0.03 eV per atom and volumes by 1% on average. Its competing phases and elements may have used any of our builds. Put on one zero, their energies agreed within 0.13 meV per atom in nine of ten, but about one magnetic run in fifty ended in another state."}, "notes": ["A learned potential took the relaxation's first steps, and DFT finished it. No distortion of lower symmetry was looked for, except any that an order of spins or orbitals brings, so the crystal may be unstable against one.", "The hull is built from a list of measured and predicted phases of these elements, in the same method. Most of those were relaxed by a learned potential and then loosely by DFT, which in a few left the potential's cell as it was.", "The energies of the metals with a U, and of O₂, F₂ and Cl₂, each have a shift that is fitted to measured formation enthalpies.", "In our tests on fluorides of Cr and Co, the method favoured the metal's higher valence by about 0.2 eV per metal atom, which bears on the energy above the hull.", "A label such as F1 counts that element's sites, in the structure's order.", "The formation energy is relative to Mn's fitted energy, Fe's fitted energy and F₂'s fitted energy.", "Our list of phases has no other structure of this formula, so none was compared.", "In our tests on five chlorides and bromides, the gap in r²SCAN with a U was up to 1.5 eV too narrow. We have tested no fluoride, whose gap may be several eV too narrow.", "r²SCAN+U can choose the wrong magnetic order, or give one to a crystal that really has none."], "caution": "Some of these results are doubtful; see the notes after them.", "structure": {"cell": {"a": 4.828, "c": 9.951}, "sites": [["Mn", "4e", 0, 0, 0.3331], ["Fe", "2a", 0, 0, 0], ["F", "4f", 0.2975, 0.2975, 0], ["F", "8j", 0.3058, 0.3058, 0.3345]], "relaxed_in": "r²SCAN+U (U = 1.7 eV on Mn and 2.5 eV on Fe)", "before_relaxation": {"source": "a calculated one from the Alexandria database", "space_group": "P4_2/mnm", "cell": {"a": 4.912, "c": 10.011}, "sites": [["Mn", "4e", 0, 0, 0.333], ["Fe", "2a", 0, 0, 0], ["F", "4f", 0.2979, 0.2979, 0], ["F", "8j", 0.3059, 0.3059, 0.3352]]}}, "values": {"formation_energy_eV_per_atom": -2.812, "energy_above_hull_meV_per_atom": 2, "band_gap_eV": 2.82, "gap_is_direct": false, "least_direct_gap_eV": 2.86, "density_g_per_cm3": 4.01, "volume_Å3_per_atom": 12.88, "magnetic_order": "antiferromagnetic", "kind_of_order_is_decided_in_this_method": true, "net_moment_μB_per_formula_unit": 0.0, "dimensions_of_bonding": 3, "is_polar": false, "nearest_neighbours_Å": {"Fe–F": 2.03, "Mn–F": 2.09}, "neighbours": {"Mn": "6 F (2 at 2.09, 2 at 2.13 and 2 at 2.16 Å) [MnF₆ octahedron, angles 77 to 102°]", "Fe": "6 F (2 at 2.03 and 4 at 2.11 Å) [FeF₆ octahedron, angles 78 to 102°]", "F1": "1 Fe at 2.03 Å and 2 Mn at 2.16 Å", "F2": "2 Mn at 2.09 and 2.13 Å and 1 Fe at 2.11 Å"}, "shortest_distances_of_other_pairs_Å": {"Mn–Fe": 3.31, "Mn–Mn": 3.32}, "lowest_mixture_of_other_formulas": [{"formula": "MnF2", "space_group": "P4_2/mnm", "share_of_atoms": 0.667, "formation_energy_eV_per_atom": -2.953, "structure_is_from": "the Materials Project"}, {"formula": "FeF2", "space_group": "P4_2/mnm", "share_of_atoms": 0.333, "formation_energy_eV_per_atom": -2.537, "structure_is_from": "the Materials Project"}], "energy_above_that_mixture_meV_per_atom": 2}, "notes_on_the_results": {"notes": ["Through its 6 F, Mn shares edges with 1 Mn and 1 Fe, and corners with 4 Mn (Mn–F–Mn 128°) and 4 Fe. Through its 6 F, Fe shares edges with 2 Mn, and corners with 8 Mn.", "The relaxed crystal is itself among the listed phases, one from Alexandria.", "Occupations of the d shells' natural orbitals, out of 1 for each spin, with U = 2.5 eV on Fe and 1.7 eV on Mn: Mn, majority 1.00 × 3, 0.99 × 2 and minority 0.07, 0.06, 0.03, 0.02 × 2; Fe, majority 1.00 × 4, 0.99 and minority 0.99, 0.09, 0.06, 0.03 × 2.", "The electrons with a U may settle in several states, and this is the lowest that a search found in this cell.", "The band gap is indirect, from A to Γ. The least direct gap lies at Γ."]}, "run_times": {"relaxation_and_ground_state": ["The learned potential PET-OMat, first guess at the structure, which DFT may not use (18 atoms): 8 s on 4 vCPUs (AMD EPYC).", "r²SCAN+U single point, 22 runs (spin-polarised): from 10 s (18 atoms, 32 k-points, light settings) to 33 s (36 atoms, 32 k-points, light settings) on 4 vCPUs (AMD EPYC), summing to 7.5 min.", "r²SCAN+U single point, 7 runs (spin-polarised): from 10 s (18 atoms, 192 k-points) to 16 s (36 atoms, 32 k-points, light settings) on 16 vCPUs (AMD EPYC), summing to 96 s.", "r²SCAN+U search for the lowest filling of the orbitals, 2 runs (18 atoms, 18 k-points, spin-polarised, light settings): 14 s to 2.2 min each on 4 vCPUs (AMD EPYC).", "r²SCAN+U relaxation (18 atoms, 75 k-points, spin-polarised, 5 steps): 13 s on 16 vCPUs (AMD EPYC).", "r²SCAN+U single point with band energies, 2 runs (18 atoms, 192 k-points, spin-polarised): 16 s (bands at 17 k-points) and 19 s (bands at 67 k-points) on 16 vCPUs (AMD EPYC).", "Together these used 79 vCPU-minutes."]}}